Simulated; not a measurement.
{"formula": "Rb2CO3", "space_group": "P2_1/c", "property": "band gap", "method": {"name": "HSE06, without phonons or spin–orbit coupling, but for the values that name the coupling", "program": "dft"}, "structure": {"cell": {"a": 5.866, "b": 10.044, "c": 7.399, "beta": 98.32}, "sites": [["Rb", "4e", 0.2371, 0.2258, 0.474], ["Rb", "4e", 0.2596, 0.5824, 0.3102], ["C", "4e", 0.2521, 0.5823, 0.7401], ["O", "4e", 0.089, 0.6332, 0.8177], ["O", "4e", 0.2379, 0.0397, 0.1826], ["O", "4e", 0.4301, 0.6528, 0.7164]], "relaxed_in": "r²SCAN", "starting_structure": "a measured one from the Crystallography Open Database"}, "values": {"band_gap_eV": 5.31, "gap_type": "direct", "valence_top_at": "Γ", "conduction_bottom_at": "Γ", "least_direct_gap_eV": 5.31, "band_gap_with_spin_orbit_eV": 5.31}, "ground_state": {"method": "r²SCAN", "program": "dft", "energy_above_hull_meV_per_atom": 0, "band_gap_eV": 4.16, "magnetic_order": "none"}, "notes_on_the_results": {"notes": ["Spin–orbit coupling doesn't change the gap in r²SCAN on this structure, and so is taken not to change HSE06's."], "on_the_method": {"known_error": "In our tests on crystals other than halides to which it gave 4 to 6 eV, HSE06 missed 14 measured band gaps by 0.4 eV on average, nearly always too narrow, and 28 edges of absorption by as much, either way."}}, "run_times": {"this_property": ["HSE06 single point with band energies (24 atoms, 12 k-points, bands at 5 k-points): 25 s on 16 vCPUs (AMD EPYC).", "r²SCAN+SOC single point with band energies (24 atoms, 24 k-points, with a search for the band edges over many further k-points): 16 s on 16 vCPUs (AMD EPYC).", "Together these used 11 vCPU-minutes.", "Of these, the runs added for a study of the band edges with spin–orbit coupling (methods run: r²SCAN+SOC) used 4.3 vCPU-minutes.", "A calculation may also rest on runs that weren't added for it."]}}